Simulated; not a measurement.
{"formula": "NiPtBi4", "space_group": "P2_1/c", "property": "plasma frequency and Fermi velocity", "method": {"name": "r²SCAN+rVV10", "program": "The DFT code and BoltzTraP2 26.3.1", "known_error": "In our tests on 28 metals, its plasma frequencies missed the measured ones by 13% in the median and were mostly too high, most of all in the magnets Fe and FeSn, at 1.7 and 2.6 times the measured."}, "notes": ["BoltzTraP2 interpolated the bands from 4138 irreducible k-points. The sums over the Fermi surface are at 300 K, without spin–orbit coupling. The plasma frequency is Drude's, unscreened. All electrons are taken to have one mean free path λ, which isn't calculated. Correlations that make electrons heavier are left out."], "values": {"plasma_frequency_eV": 3.28, "rms_fermi_velocity_1e5_m_per_s": 5.55, "resistivity_times_mean_free_path_1e-16_ohm_m2": 27.2, "lowest_plasma_frequency_eV": 3.21, "highest_plasma_frequency_eV": 3.34, "resistivity_times_mean_free_path_along_best_axis_1e-16_ohm_m2": 26.6, "resistivity_times_mean_free_path_along_worst_axis_1e-16_ohm_m2": 27.9}, "structure": {"cell": {"a": 6.623, "b": 6.619, "c": 6.617, "beta": 90.59}, "sites": [["Ni", "2a", 0, 0, 0], ["Pt", "2d", 0.5, 0, 0.5], ["Bi", "4e", 0.1251, 0.137, 0.6382], ["Bi", "4e", 0.3591, 0.6265, 0.6252]], "relaxed_in": "r²SCAN+rVV10", "starting_structure": "a calculated one from the Alexandria database"}, "ground_state": {"method": "r²SCAN+rVV10", "program": "dft", "energy_above_hull_meV_per_atom": 27, "magnetic_order": "none"}, "notes_on_the_results": {"notes": ["The plasma frequency is 3.34 eV at 13° from the normal to the ab plane, 3.30 along b and 3.21 at 13° from a, with a root mean square of 3.28. On their own k-mesh, these sums have 0.32 states per eV and atom at the Fermi level.", "The resistivity times λ is 26.6 × 10⁻¹⁶ Ω m² at 19° from [101], 27.1 along b and 27.9 at 19° from [10−1], with a harmonic mean of 27.2."]}, "run_times": {"this_property": ["r²SCAN+rVV10 single point with band energies, 13 runs (12 atoms, 150 k-points): from 11 s (bands at 200 k-points) to 49 s (bands at 1,035 k-points) on 16 vCPUs (AMD EPYC), summing to 6.5 min.", "BoltzTraP2, band interpolation and Boltzmann transport, 4 runs (12 atoms, 7 bands): from 4 s (78 irreducible k-points) to 12 s (1,486 irreducible k-points) on 4 vCPUs (AMD EPYC), summing to 26 s.", "BoltzTraP2, band interpolation and Boltzmann transport (12 atoms, 7 bands, 4,138 irreducible k-points): 41 s on 32 vCPUs (Intel Xeon).", "Together these used 2.1 vCPU-hours."]}}